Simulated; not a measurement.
{"material": "amorphous Hf₀.₅Si₀.₅O₁.₂₂N₀.₅₂ on Si", "family": "amorphous insulators on silicon, germanium and other cubic channels", "design": {"channel": "Si", "host": "Si", "guest": "Hf", "share": 0.5, "nitrogen": 0.3}, "what": "one cell of amorphous Hf₀.₅Si₀.₅O₁.₂₂N₀.₅₂", "formula": "Hf21N22O51Si21", "method": "Quenched from the melt with the learned potential PET-MAD, which also gave the vibrations, and relaxed with its cell in r²SCAN (our DFT code). The gap with vibrations is from one snapshot, so its difference from the gap at rest is noisy. A gap is at Γ. It passes over one filled level for every 20 anions, and up to as many empty ones that are spread over fewer than ten atoms. The optical permittivity is from r²SCAN in VASP.", "check_against_measurements": {"summary": "This method failed its check, against internal photoemission from one group on 12 channels and photoemission from seven groups on silicon. Between channels, a change in the insulator's conduction edge over the channel's valence edge was 0.68 eV off (root mean square), where 0.5 was allowed and predicting no change gives 0.70. A change of insulator was 0.69 eV off for electrons, against 0.64, and 0.87 for holes, against 0.92. Without silica, both were about twice as far off as predicting no change. Against internal photoemission, the conduction edges of insulators other than silica lay 0.5 eV too low on silicon, on average, and 0.5 eV too high on germanium. Barriers for holes were 0.7 eV too high on average, and Al₂O₃'s and HfO₂'s on silicon 0.9 to 2.3 eV too high. Nine of the alloy channels weren't compared, SiGe among them. The channel's gap, which the barrier for electrons subtracts, is unchecked, as are the density, the permittivity and the bonds.", "properties": {}}, "caveats": ["By our own rule, a cell is partly crystallised if its cations' strongest Bragg peak is over half a perfect crystal's. Glassy ones have 0.15 to 0.4 of it, and some lie between.", "The hybrid's gaps of these glasses can miss those of real films by about 2 eV either way. Silica's is 9.9 eV against a measured 8.9 (Afanas'ev and Stesmans, 2000)."], "quench_ps": 13.8, "partly_crystallised": false, "density_g_cm3": 5.724, "optical_permittivity_zz": 3.509, "gap_ev": {"r2scan": 3.88, "hse06": 4.786, "dielectric_dependent_pbe0": 5.827, "dielectric_dependent_pbe0_with_vibrations": 5.437}, "cations": {"Hf": {"anions_around": 5.81, "median_bond_angstrom": 2.112}, "Si": {"anions_around": 4.0, "median_bond_angstrom": 1.65}}, "largest_force_left_ev_angstrom": 0.035, "structure_from_learned_potential": {"lattice_angstrom": [[11.648, 0.0, 0.0], [0.0, 11.648, 0.0], [0.0, 0.0, 11.648]], "sites_fractional": [["Hf", 0.7132, 0.2464, 0.8806], ["O", 0.3324, 0.1091, 0.414], ["O", 0.788, 0.173, 0.2852], ["O", 0.407, 0.2536, 0.8483], ["N", 0.2541, 0.6775, 0.683], ["O", 0.2504, 0.9342, 0.0764], ["Hf", 0.5408, 0.7739, 0.3112], ["Hf", 0.9554, 0.4306, 0.9093], ["N", 0.0908, 0.6617, 0.256], ["Si", 0.9901, 0.9865, 0.2977], ["N", 0.2022, 0.135, 0.7186], ["O", 0.0427, 0.3451, 0.6027], ["Si", 0.4499, 0.138, 0.9147], ["Si", 0.3581, 0.5716, 0.686], ["O", 0.0942, 0.4255, 0.0466], ["O", 0.7219, 0.5879, 0.9113], ["O", 0.6788, 0.931, 0.0791], ["Si", 0.916, 0.0681, 0.0637], ["O", 0.4599, 0.313, 0.4335], ["O", 0.6399, 0.6434, 0.6634], ["Si", 0.6896, 0.468, 0.9793], ["Hf", 0.109, 0.5974, 0.0898], ["N", 0.7136, 0.4632, 0.3194], ["O", 0.3345, 0.7192, 0.3197], ["Hf", 0.8968, 0.3966, 0.6547], ["Hf", 0.4932, 0.3715, 0.7643], ["O", 0.1438, 0.5455, 0.4631], ["N", 0.9316, 0.5313, 0.7615], ["O", 0.0178, 0.7442, 0.791], ["N", 0.4296, 0.1575, 0.6105], ["O", 0.1963, 0.1316, 0.164], ["N", 0.514, 0.6009, 0.2648], ["O", 0.2538, 0.295, 0.5047], ["O", 0.9279, 0.5588, 0.3881], ["Si", 0.3359, 0.074, 0.6914], ["Si", 0.0517, 0.6252, 0.392], ["O", 0.7109, 0.6839, 0.2149], ["N", 0.2925, 0.6106, 0.1271], ["O", 0.1713, 0.8995, 0.8601], ["Hf", 0.1849, 0.3071, 0.6843], ["Hf", 0.7828, 0.8397, 0.1614], ["O", 0.8184, 0.0812, 0.9623], ["Si", 0.098, 0.1617, 0.0694], ["N", 0.3207, 0.4291, 0.6671], ["N", 0.4538, 0.5586, 0.7975], ["N", 0.4167, 0.6069, 0.5503], ["Si", 0.5143, 0.9291, 0.792], ["Hf", 0.3654, 0.7979, 0.5837], ["O", 0.1131, 0.921, 0.2924], ["O", 0.6033, 0.7109, 0.4693], ["Hf", 0.2041, 0.7953, 0.2274], ["Hf", 0.1347, 0.9695, 0.7104], ["Si", 0.2161, 0.8459, 0.9741], ["Si", 0.4731, 0.7915, 0.0203], ["O", 0.3147, 0.414, 0.9738], ["Hf", 0.5929, 0.685, 0.8279], ["N", 0.7432, 0.7899, 0.7941], ["O", 0.8666, 0.3019, 0.7927], ["Si", 0.9182, 0.216, 0.2637], ["Si", 0.372, 0.2186, 0.489], ["Hf", 0.6067, 0.1095, 0.6232], ["O", 0.5116, 0.6573, 0.9965], ["Hf", 0.7225, 0.9285, 0.9131], ["O", 0.0008, 0.1226, 0.3329], ["O", 0.3882, 0.1126, 0.0385], ["O", 0.9557, 0.5874, 0.9917], ["O", 0.1289, 0.7735, 0.0578], ["N", 0.4975, 0.8213, 0.6924], ["O", 0.0437, 0.0494, 0.0023], ["N", 0.55, 0.8548, 0.9148], ["N", 0.6446, 0.9951, 0.7579], ["O", 0.539, 0.0787, 0.3348], ["N", 0.9051, 0.9722, 0.177], ["N", 0.2861, 0.9446, 0.6324], ["O", 0.5869, 0.1426, 0.9401], ["O", 0.8022, 0.3797, 0.9882], ["Si", 0.6477, 0.5576, 0.2264], ["N", 0.6056, 0.3866, 0.8968], ["O", 0.5907, 0.4641, 0.5606], ["Si", 0.3042, 0.0519, 0.1286], ["Si", 0.1869, 0.3681, 0.9535], ["O", 0.1693, 0.2324, 0.975], ["O", 0.3271, 0.4802, 0.3166], ["O", 0.1886, 0.6105, 0.9177], ["Si", 0.8502, 0.4457, 0.3712], ["O", 0.4779, 0.8224, 0.152], ["O", 0.9118, 0.9218, 0.3965], ["O", 0.6761, 0.202, 0.4898], ["O", 0.6774, 0.8858, 0.3015], ["O", 0.8384, 0.7876, 0.5633], ["N", 0.1194, 0.3983, 0.827], ["O", 0.6429, 0.4912, 0.1049], ["O", 0.4357, 0.89, 0.4231], ["Hf", 0.6859, 0.8326, 0.6237], ["Hf", 0.354, 0.5784, 0.962], ["O", 0.0166, 0.9287, 0.5974], ["N", 0.9639, 0.201, 0.1218], ["Si", 0.369, 0.5944, 0.2505], ["N", 0.4134, 0.0333, 0.814], ["Hf", 0.6995, 0.0457, 0.372], ["O", 0.341, 0.779, 0.9601], ["Hf", 0.8726, 0.6943, 0.8657], ["Hf", 0.2925, 0.4683, 0.4789], ["Si", 0.5639, 0.6036, 0.5532], ["Hf", 0.1122, 0.6109, 0.7649], ["N", 0.6733, 0.9784, 0.5273], ["O", 0.8448, 0.8103, 0.9955], ["O", 0.038, 0.7417, 0.4695], ["O", 0.8128, 0.3966, 0.5005], ["Hf", 0.6297, 0.3555, 0.4385], ["O", 0.6356, 0.2559, 0.7231], ["O", 0.3572, 0.9897, 0.2393], ["Si", 0.4192, 0.0161, 0.3603], ["Si", 0.9504, 0.8438, 0.5102], ["O", 0.9295, 0.3491, 0.3067]]}, "structure_after_r2scan": {"lattice_angstrom": [[11.545, 0.042, -0.097], [0.042, 11.539, 0.259], [-0.097, 0.259, 11.903]], "sites_fractional": [["Hf", 0.7131, 0.2442, 0.8796], ["O", 0.3275, 0.1161, 0.4086], ["O", 0.7896, 0.1686, 0.2835], ["O", 0.3998, 0.2494, 0.8444], ["N", 0.2513, 0.6779, 0.6853], ["O", 0.2504, 0.9315, 0.0808], ["Hf", 0.536, 0.7711, 0.3076], ["Hf", 0.9564, 0.4286, 0.9121], ["N", 0.0944, 0.6584, 0.2535], ["Si", 0.988, 0.983, 0.2962], ["N", 0.1954, 0.1325, 0.7151], ["O", 0.0388, 0.3594, 0.6148], ["Si", 0.4475, 0.1311, 0.9102], ["Si", 0.3567, 0.5723, 0.6866], ["O", 0.1022, 0.4222, 0.045], ["O", 0.7221, 0.5847, 0.9121], ["O", 0.6772, 0.9352, 0.0742], ["Si", 0.9151, 0.0712, 0.0658], ["O", 0.4528, 0.3202, 0.4444], ["O", 0.6388, 0.648, 0.6647], ["Si", 0.6896, 0.4627, 0.9819], ["Hf", 0.112, 0.5932, 0.0921], ["N", 0.718, 0.4601, 0.3182], ["O", 0.3424, 0.7199, 0.3063], ["Hf", 0.8902, 0.4079, 0.6595], ["Hf", 0.4908, 0.3724, 0.7697], ["O", 0.1516, 0.5462, 0.4633], ["N", 0.9287, 0.5365, 0.7691], ["O", 0.0182, 0.7519, 0.7931], ["N", 0.4261, 0.1465, 0.6079], ["O", 0.201, 0.1327, 0.1603], ["N", 0.5174, 0.5957, 0.2628], ["O", 0.2487, 0.2953, 0.5134], ["O", 0.9328, 0.5534, 0.3858], ["Si", 0.3299, 0.07, 0.6934], ["Si", 0.0555, 0.6226, 0.3886], ["O", 0.7125, 0.6827, 0.2122], ["N", 0.2958, 0.601, 0.1229], ["O", 0.1669, 0.9089, 0.8652], ["Hf", 0.1844, 0.3097, 0.6892], ["Hf", 0.7795, 0.841, 0.1605], ["O", 0.8187, 0.087, 0.9621], ["Si", 0.098, 0.1642, 0.0689], ["N", 0.3257, 0.4278, 0.6693], ["N", 0.4529, 0.5621, 0.7981], ["N", 0.4155, 0.613, 0.5543], ["Si", 0.5157, 0.9307, 0.7892], ["Hf", 0.3647, 0.803, 0.5864], ["O", 0.1121, 0.9157, 0.2936], ["O", 0.6026, 0.7108, 0.4638], ["Hf", 0.2021, 0.7969, 0.2229], ["Hf", 0.1262, 0.9644, 0.7093], ["Si", 0.2148, 0.8494, 0.9763], ["Si", 0.4759, 0.791, 0.0166], ["O", 0.3227, 0.4109, 0.9722], ["Hf", 0.5928, 0.6842, 0.8281], ["N", 0.7442, 0.7919, 0.7955], ["O", 0.8654, 0.3048, 0.7934], ["Si", 0.9196, 0.2143, 0.2616], ["Si", 0.3656, 0.2173, 0.4916], ["Hf", 0.6082, 0.1139, 0.6206], ["O", 0.5131, 0.6554, 0.9948], ["Hf", 0.7228, 0.9307, 0.9141], ["O", 0.0052, 0.1179, 0.3287], ["O", 0.3898, 0.1063, 0.0338], ["O", 0.9563, 0.5819, 0.9939], ["O", 0.1285, 0.7723, 0.0579], ["N", 0.4992, 0.8259, 0.6921], ["O", 0.0429, 0.0512, 0.0079], ["N", 0.5532, 0.8532, 0.9113], ["N", 0.6455, 0.9991, 0.7554], ["O", 0.5365, 0.0835, 0.3412], ["N", 0.9035, 0.9718, 0.1767], ["N", 0.2784, 0.9416, 0.638], ["O", 0.5863, 0.1344, 0.9331], ["O", 0.8031, 0.3729, 0.9874], ["Si", 0.6513, 0.5547, 0.2229], ["N", 0.6023, 0.3831, 0.9027], ["O", 0.5956, 0.4699, 0.5591], ["Si", 0.3073, 0.0501, 0.127], ["Si", 0.1924, 0.3692, 0.9519], ["O", 0.1671, 0.2319, 0.97], ["O", 0.3263, 0.4813, 0.3211], ["O", 0.1889, 0.6153, 0.9206], ["Si", 0.8546, 0.4399, 0.3729], ["O", 0.4825, 0.821, 0.1443], ["O", 0.9062, 0.9202, 0.3936], ["O", 0.676, 0.2091, 0.4896], ["O", 0.6722, 0.888, 0.2973], ["O", 0.8374, 0.781, 0.5624], ["N", 0.1251, 0.408, 0.8274], ["O", 0.6494, 0.4882, 0.1056], ["O", 0.4277, 0.8914, 0.4271], ["Hf", 0.6903, 0.835, 0.6278], ["Hf", 0.3552, 0.5784, 0.9614], ["O", 0.016, 0.9221, 0.5898], ["N", 0.9641, 0.2032, 0.1217], ["Si", 0.3713, 0.5901, 0.2459], ["N", 0.4088, 0.0282, 0.8151], ["Hf", 0.6993, 0.0417, 0.3714], ["O", 0.3407, 0.7832, 0.9605], ["Hf", 0.8752, 0.6971, 0.8703], ["Hf", 0.3013, 0.4668, 0.4812], ["Si", 0.5645, 0.6089, 0.5551], ["Hf", 0.1121, 0.6132, 0.77], ["N", 0.6783, 0.9839, 0.5295], ["O", 0.8422, 0.8105, 0.9984], ["O", 0.0353, 0.7381, 0.4616], ["O", 0.8158, 0.3955, 0.5015], ["Hf", 0.6271, 0.3633, 0.4398], ["O", 0.63, 0.2616, 0.7243], ["O", 0.3615, 0.9905, 0.2402], ["Si", 0.4151, 0.0202, 0.362], ["Si", 0.9486, 0.8381, 0.506], ["O", 0.9329, 0.3442, 0.3093]]}, "run_times": ["r²SCAN and HSE06 on the channel's crystal in our DFT code (8 atoms): 26 s on 16 vCPUs (Intel Xeon).", "melt, quench and vibrations of the glass with PET-MAD, 6 runs (115 atoms): 854 to 1,051 s each on 4 vCPUs (Intel Xeon).", "r²SCAN relaxation of the glass in our DFT code, 6 runs (115 atoms): 236 to 653 s each on 16 vCPUs (AMD EPYC, Intel Xeon).", "levels of the glass in our DFT code, once with HSE06 and twice with dielectric-dependent PBE0, 6 runs (115 atoms): 371 to 862 s each on 16 vCPUs (AMD EPYC, Intel Xeon).", "melt and quench of the insulator on the channel with PET-MAD, 10 runs (228 atoms): 1,115 to 1,429 s each on 16 vCPUs (AMD EPYC).", "r²SCAN relaxation of the stack in our DFT code, 10 runs (228 atoms): 126 to 546 s each on 16 vCPUs (AMD EPYC, Intel Xeon)."]}